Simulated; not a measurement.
{"formula": "Bi2MgSe4", "space_group": "R-3m", "property": "point defect", "of": {"defect": "Tm on Bi's site"}, "method": {"name": "HSE06 supercell at one k-point, with the atoms held where r²SCAN+rVV10 left them after a search in PBEsol, and corrected for its size, with the 4f electrons of Tm held in the core, as many as Tm³⁺ has", "program": "VASP 6.6.1, with our DFT code for the band gap and the permittivities, and pydefect 0.10.1 for the correction", "known_error": "This sort of defect wasn't checked systematically, but donors' levels deeper than 0.1 eV were 0.3 eV from measured ones on average, and anion vacancies' 0.5 eV; any level at which the 4f shell of Tm gains or loses an electron is missing, and so is any charge that needs one."}, "notes": ["Charges from +2 to −2 were calculated, in a supercell of 49 atoms whose images lie 10.8 Å apart. There, at one mean-value k-point, away from Γ, VASP relaxed 16 defect structures with PBEsol, and then, with r²SCAN+rVV10, the best at each charge that the defect held. A relaxation stops, often at its first step in the second functional, once it is predicted to gain under 4 meV more in the first or 8 meV in the second, and that gain is counted. One that runs out of steps may have up to 50 meV left. The size correction (after Kumagai and Oba) uses a static permittivity of 14 to 53 by axis.", "The 4f electrons of Tm are held in the core, so any band edge, level or trapping that they would bring is left out.", "An electron that might trap itself beside it wasn't sought. Only the nearest neighbours are listed, so longer bonds may be left out.", "The remaining notes are on the crystal's structure and ground state.", "The ground state's two gaps alone don't show whether spin–orbit coupling has inverted the bands.", "Without spin–orbit coupling, the gap in r²SCAN+rVV10 of a compound of Pb, Bi or Po can be far wider than the real one, as it is in PbTe and Bi₂Te₃.", "With spin–orbit coupling a gap in r²SCAN+rVV10 is usually too narrow, unless the bands are inverted, so it needn't be nearer the real one than the gap without."], "values": {"host_band_gap_eV": 1.2, "stable_charges": [0], "transition_levels": []}, "structure": {"cell": {"a": 4.072, "c": 39.001}, "sites": [["Mg", "3a", 0, 0, 0], ["Bi", "6c", 0, 0, 0.4226], ["Se", "6c", 0, 0, 0.1296], ["Se", "6c", 0, 0, 0.2958]], "relaxed_in": "r²SCAN+rVV10", "starting_structure": "a guess, made by putting other elements into a known structure and scaling its cell"}, "ground_state": {"method": "r²SCAN+rVV10", "program": "our DFT code", "energy_above_hull_meV_per_atom": 12, "magnetic_order": "none"}, "notes_on_the_results": {"notes": ["VASP then ran HSE06 on one of the defect's structures and on the perfect cell, with the atoms held. Those are the states that were stable in r²SCAN or might become so, and the hybrid hasn't tested any other charge. The valence-band top is the perfect cell's highest level, moved by r²SCAN's step from its k-point to the true top, and the gap of 1.2 eV is HSE06's by our DFT code. These values leave out spin–orbit coupling, which narrows the ground state's gap by 0.65 eV.", "The defect is neutral at every Fermi level, with no level found in the gap. No positive state was found to be stable in the gap. No negative state was found to be stable in the gap.", "Counting from the valence-band top, the study from r²SCAN+rVV10's energies, in the same gap, has no level in the gap.", "At a charge of 0, it has 6 Se at 2.82 to 2.88 Å, where Bi had 6 Se at 2.83 to 3.10 Å, and lies 0.3 Å off the site."]}, "run_times": {"this_property": ["Our DFT code, r²SCAN single point, 2 runs (7 atoms): 7 s (64 k-points) and 13 s (256 k-points) on 4 vCPUs (AMD EPYC).", "Our DFT code, r²SCAN single point with band energies, 2 runs (7 atoms, 64 k-points): 6 s (bands at 3 k-points) and 12 s (bands at 48 k-points) on 4 vCPUs (AMD EPYC).", "Our DFT code, HSE06 single point with band energies (7 atoms, 100 k-points, bands at 3 k-points): 56 s on 16 vCPUs (AMD EPYC).", "Our DFT code, r²SCAN single point with band energies (7 atoms, 98 k-points, bands at 4 k-points): 7 s on 4 vCPUs (AMD EPYC).", "Our DFT code, r²SCAN DFPT Γ-point phonons, permittivity and Born charges with their ground state (7 atoms, 128 k-points, 432-point k-mesh for the density and further k-points of its own for the field's response): 67 s on 16 vCPUs (AMD EPYC).", "pydefect, finite-size charge corrections, 14 runs: 2 to 3 s each on 4 vCPUs, summing to 33 s.", "Its runs, timed or not, include those on the perfect crystal, and the semilocal search for the defect's structures."]}}